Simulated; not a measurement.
{"formula": "LaIr2", "space_group": "Fd-3m", "property": "relaxed structure and ground state", "method": {"name": "optB88-vdW", "program": "VASP 6.6.1", "in_general": "The crystal is relaxed with density functional theory in VASP, a plane-wave PAW code, using optB88-vdW, a nonlocal van der Waals functional, with spin. DFT starts from a learned potential's guess (PET-MAD or PET-OMat) where that lies near the starting structure, and from the starting structure too where the guess goes far. A few collinear magnetic orders are tried wherever a moment survives, and the relaxation keeps the starting symmetry unless such an order lowers it. All this is at 0 K, for perfectly ordered crystals, without zero-point energy, spin–orbit coupling or a Hubbard U. VASP gives the energies, forces and stresses, and our own optimiser moves the atoms and the cell, with the stress corrected for the finite cutoff."}, "structure": {"origin_choice": 2, "cell": {"a": 7.745}, "sites": [["La", "8a", 0.125, 0.125, 0.125], ["Ir", "16d", 0.5, 0.5, 0.5]], "relaxed_in": "optB88-vdW", "starting_structure": "a measured one from the Crystallography Open Database", "before_relaxation": {"space_group": "Fd-3m", "origin_choice": 2, "cell": {"a": 7.686}, "sites": [["La", "8a", 0.125, 0.125, 0.125], ["Ir", "16d", 0.5, 0.5, 0.5]]}}, "values": {"volume_Å3_per_atom": 19.36, "density_g_per_cm3": 14.96, "formation_energy_eV_per_atom": -0.796, "band_gap_eV": 0.0, "magnetic_order": "none"}, "measured": ["Measured at an unlisted temperature: a = 7.686 Å (Compton and Matthias, Acta Crystallographica 12, 651, 1959; COD 2310884). The relaxed volume is 2.3% larger."], "notes_on_the_results": {"notes": ["Relaxed LaIr₂: space group Fd-3m, 6 atoms in the primitive cell, 19.36 Å³ per atom, 14.96 g/cm³", "Neighbours: La has 12 Ir at 3.21 Å and 4 La at 3.35 Å. Ir has 6 Ir at 2.74 Å and 6 La at 3.21 Å [icosahedron].", "Formation energy: −0.796 eV per atom, from double hcp La (space group P6_3/mmc) and fcc Ir (space group Fm-3m).", "Magnetism: no moments. No lower state came from starting with parallel spins.", "Band gap (optB88-vdW): none, so it is a metal. The density of states at the Fermi level, averaged over about 0.1 eV, is 0.37 per eV per atom."]}, "run_times": {"this_calculation": ["VASP, optB88-vdW single point, 4 runs (6 atoms): from 36 s (6×6×6 k-mesh, light settings) to 91 s (6×6×6 k-mesh, spin-polarised, light settings) on 16 vCPUs (AMD EPYC), summing to 3.7 min.", "The learned potential PET-OMat, finite-difference Hessian to precondition DFT's relaxation (6 atoms): 8 s on 4 vCPUs (AMD EPYC).", "VASP, optB88-vdW relaxation (6 atoms, 6×6×6 k-mesh, 2 steps): 96 s on 16 vCPUs (AMD EPYC).", "VASP, optB88-vdW single point with band energies (6 atoms, 7×7×7 k-mesh, bands at 45 k-points): 75 s on 16 vCPUs (AMD EPYC).", "Together these used 1.8 vCPU-hours."]}}